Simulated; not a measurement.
{"formula": "Na3Mg(CO3)2Cl", "space_group": "Fd-3", "property": "infrared spectrum", "method": {"name": "r²SCAN, from the harmonic vibrations at Γ and the Born charges", "program": "dft", "known_error": "In our tests of r²SCAN on 200 measured infrared and Raman lines of 41 crystals, half of the frequencies were within 1.6% and nine in ten within 7%, soft ones worst, but no intensity was compared with a measurement."}, "notes": ["By symmetry, the optical modes are 5Ag + 5Eg + 17Tg, seen in Raman spectra alone; 22Tu, seen in infrared spectra alone; and 7Au + 7Eu, seen in neither.", "Only a few kinds of bond are examined in naming a mode's motion, so it may also stretch others.", "The lines are at their harmonic, transverse frequencies. Stability away from Γ wasn't calculated. Intensities are areas, averaged over directions and for a mole of the formula as it's written. A relative one has the largest as 100, and is null where symmetry forbids the line. Only the main shares of the kinetic energy are given.", "The remaining notes are on the crystal's structure and ground state.", "The gap in r²SCAN is typically 20 to 30% too narrow, by our tests."], "values": {"infrared_active_lines": 22, "strongest_line_cm-1": 1457, "its_intensity_km_per_mol": 2859, "total_intensity_km_per_mol": 6923, "highest_polar_longitudinal_frequency_cm-1": 1536, "lines": [{"frequency_cm-1": 61, "symmetry": "Tu", "relative_intensity": 0, "raman_active": false, "kinetic_energy": "Cl 65%, Na 15%"}, {"frequency_cm-1": 95, "symmetry": "Tu", "relative_intensity": 0, "raman_active": false, "kinetic_energy": "O 35%, Cl 31%, Na 24%"}, {"frequency_cm-1": 103, "symmetry": "Au", "relative_intensity": null, "raman_active": false, "kinetic_energy": "Cl 92%"}, {"frequency_cm-1": 110, "symmetry": "Eu", "relative_intensity": null, "raman_active": false, "kinetic_energy": "Cl 51%, Na 26%, O 19%"}, {"frequency_cm-1": 119, "symmetry": "Tu", "relative_intensity": 0, "raman_active": false, "kinetic_energy": "Na 44%, Cl 31%, O 23%"}, {"frequency_cm-1": 119, "symmetry": "Tg", "relative_intensity": null, "raman_active": true, "kinetic_energy": "Na 54%, O 40%"}, {"frequency_cm-1": 126, "symmetry": "Eg", "relative_intensity": null, "raman_active": true, "kinetic_energy": "O 49%, Na 42%"}, {"frequency_cm-1": 135, "symmetry": "Tu", "relative_intensity": 0, "raman_active": false, "kinetic_energy": "O 43%, Cl 26%"}, {"frequency_cm-1": 138, "symmetry": "Au", "relative_intensity": null, "raman_active": false, "kinetic_energy": "Na 51%, O 36%"}, {"frequency_cm-1": 144, "symmetry": "Tu", "relative_intensity": 1, "raman_active": false, "kinetic_energy": "Cl 54%, O 18%, Na 18%"}, {"frequency_cm-1": 145, "symmetry": "Tg", "relative_intensity": null, "raman_active": true, "kinetic_energy": "Na 75%, O 23%"}, {"frequency_cm-1": 145, "symmetry": "Ag", "relative_intensity": null, "raman_active": true, "kinetic_energy": "O 56%, Na 44%"}, {"frequency_cm-1": 160, "symmetry": "Tg", "relative_intensity": null, "raman_active": true, "kinetic_energy": "Na 48%, O 44%"}, {"frequency_cm-1": 162, "symmetry": "Tu", "relative_intensity": 0, "raman_active": false, "kinetic_energy": "Cl 42%, Na 27%, O 19%"}, {"frequency_cm-1": 167, "symmetry": "Tu", "relative_intensity": 2, "raman_active": false, "kinetic_energy": "Na 61%, O 20%"}, {"frequency_cm-1": 168, "symmetry": "Tg", "relative_intensity": null, "raman_active": true, "kinetic_energy": "Na 94%"}, {"frequency_cm-1": 171, "symmetry": "Eu", "relative_intensity": null, "raman_active": false, "kinetic_energy": "Na 51%, Cl 43%"}, {"frequency_cm-1": 181, "symmetry": "Tu", "relative_intensity": 4, "raman_active": false, "kinetic_energy": "Na 67%, O 18%"}, {"frequency_cm-1": 192, "symmetry": "Eg", "relative_intensity": null, "raman_active": true, "kinetic_energy": "Na 51%, O 46%"}, {"frequency_cm-1": 195, "symmetry": "Tg", "relative_intensity": null, "raman_active": true, "kinetic_energy": "Na 67%, O 29%"}, {"frequency_cm-1": 196, "symmetry": "Tu", "relative_intensity": 13, "raman_active": false, "kinetic_energy": "Na 53%, O 32%"}, {"frequency_cm-1": 208, "symmetry": "Tg", "relative_intensity": null, "raman_active": true, "kinetic_energy": "O 65%, Na 27%"}, {"frequency_cm-1": 209, "symmetry": "Eu", "relative_intensity": null, "raman_active": false, "kinetic_energy": "O 63%, Na 19%", "motion": "turns CO₃ groups"}, {"frequency_cm-1": 212, "symmetry": "Tu", "relative_intensity": 0, "raman_active": false, "kinetic_energy": "Na 72%, O 24%"}, {"frequency_cm-1": 214, "symmetry": "Tg", "relative_intensity": null, "raman_active": true, "kinetic_energy": "Na 61%, O 36%"}, {"frequency_cm-1": 221, "symmetry": "Tu", "relative_intensity": 1, "raman_active": false, "kinetic_energy": "Na 47%, O 43%"}, {"frequency_cm-1": 223, "symmetry": "Ag", "relative_intensity": null, "raman_active": true, "kinetic_energy": "O 54%, Na 37%"}, {"frequency_cm-1": 227, "symmetry": "Au", "relative_intensity": null, "raman_active": false, "kinetic_energy": "O 68%, Na 20%"}, {"frequency_cm-1": 228, "symmetry": "Tg", "relative_intensity": null, "raman_active": true, "kinetic_energy": "O 68%, Na 27%"}, {"frequency_cm-1": 249, "symmetry": "Tu", "relative_intensity": 2, "raman_active": false, "kinetic_energy": "O 71%, Na 18%"}, {"frequency_cm-1": 251, "symmetry": "Tg", "relative_intensity": null, "raman_active": true, "kinetic_energy": "O 75%, Na 20%"}, {"frequency_cm-1": 261, "symmetry": "Eg", "relative_intensity": null, "raman_active": true, "kinetic_energy": "O 87%", "motion": "turns CO₃ groups"}, {"frequency_cm-1": 270, "symmetry": "Au", "relative_intensity": null, "raman_active": false, "kinetic_energy": "O 67%, Na 20%"}, {"frequency_cm-1": 270, "symmetry": "Eu", "relative_intensity": null, "raman_active": false, "kinetic_energy": "O 66%, C 19%", "motion": "shifts CO₃ groups"}, {"frequency_cm-1": 272, "symmetry": "Tg", "relative_intensity": null, "raman_active": true, "kinetic_energy": "O 68%, Na 21%"}, {"frequency_cm-1": 273, "symmetry": "Tu", "relative_intensity": 11, "raman_active": false, "kinetic_energy": "O 74%, Mg 16%", "motion": "turns CO₃ groups"}, {"frequency_cm-1": 297, "symmetry": "Ag", "relative_intensity": null, "raman_active": true, "kinetic_energy": "O 67%, Na 19%", "motion": "shifts CO₃ groups"}, {"frequency_cm-1": 316, "symmetry": "Tg", "relative_intensity": null, "raman_active": true, "kinetic_energy": "O 86%", "motion": "turns CO₃ groups"}, {"frequency_cm-1": 342, "symmetry": "Tu", "relative_intensity": 18, "raman_active": false, "kinetic_energy": "Mg 65%, O 31%", "motion": "stretches Mg–O"}, {"frequency_cm-1": 361, "symmetry": "Eu", "relative_intensity": null, "raman_active": false, "kinetic_energy": "Mg 65%, O 31%", "motion": "stretches Mg–O"}, {"frequency_cm-1": 364, "symmetry": "Tu", "relative_intensity": 1, "raman_active": false, "kinetic_energy": "Mg 72%, O 25%", "motion": "stretches Mg–O"}, {"frequency_cm-1": 373, "symmetry": "Au", "relative_intensity": null, "raman_active": false, "kinetic_energy": "Mg 91%", "motion": "stretches Mg–O"}, {"frequency_cm-1": 403, "symmetry": "Tu", "relative_intensity": 11, "raman_active": false, "kinetic_energy": "Mg 79%", "motion": "stretches Mg–O"}, {"frequency_cm-1": 701, "symmetry": "Tg", "relative_intensity": null, "raman_active": true, "kinetic_energy": "O 92%", "motion": "bends CO₃ groups"}, {"frequency_cm-1": 711, "symmetry": "Eu", "relative_intensity": null, "raman_active": false, "kinetic_energy": "O 91%", "motion": "bends CO₃ groups"}, {"frequency_cm-1": 712, "symmetry": "Eg", "relative_intensity": null, "raman_active": true, "kinetic_energy": "O 92%", "motion": "bends CO₃ groups"}, {"frequency_cm-1": 712, "symmetry": "Tu", "relative_intensity": 0, "raman_active": false, "kinetic_energy": "O 90%", "motion": "bends CO₃ groups"}, {"frequency_cm-1": 715, "symmetry": "Tu", "relative_intensity": 0, "raman_active": false, "kinetic_energy": "O 91%", "motion": "bends CO₃ groups"}, {"frequency_cm-1": 716, "symmetry": "Tg", "relative_intensity": null, "raman_active": true, "kinetic_energy": "O 90%", "motion": "bends CO₃ groups"}, {"frequency_cm-1": 871, "symmetry": "Tg", "relative_intensity": null, "raman_active": true, "kinetic_energy": "C 78%, O 22%", "motion": "bends CO₃ groups"}, {"frequency_cm-1": 871, "symmetry": "Tu", "relative_intensity": 5, "raman_active": false, "kinetic_energy": "C 78%, O 22%", "motion": "bends CO₃ groups"}, {"frequency_cm-1": 884, "symmetry": "Au", "relative_intensity": null, "raman_active": false, "kinetic_energy": "C 77%, O 23%", "motion": "bends CO₃ groups"}, {"frequency_cm-1": 885, "symmetry": "Ag", "relative_intensity": null, "raman_active": true, "kinetic_energy": "C 77%, O 23%", "motion": "bends CO₃ groups"}, {"frequency_cm-1": 1113, "symmetry": "Tg", "relative_intensity": null, "raman_active": true, "kinetic_energy": "O 100%", "motion": "stretches C–O symmetrically"}, {"frequency_cm-1": 1113, "symmetry": "Au", "relative_intensity": null, "raman_active": false, "kinetic_energy": "O 99%", "motion": "stretches C–O symmetrically"}, {"frequency_cm-1": 1119, "symmetry": "Tu", "relative_intensity": 0, "raman_active": false, "kinetic_energy": "O 99%", "motion": "stretches C–O symmetrically"}, {"frequency_cm-1": 1122, "symmetry": "Ag", "relative_intensity": null, "raman_active": true, "kinetic_energy": "O 100%", "motion": "stretches C–O symmetrically"}, {"frequency_cm-1": 1432, "symmetry": "Tg", "relative_intensity": null, "raman_active": true, "kinetic_energy": "C 73%, O 27%", "motion": "stretches C–O antisymmetrically"}, {"frequency_cm-1": 1446, "symmetry": "Eg", "relative_intensity": null, "raman_active": true, "kinetic_energy": "C 74%, O 26%", "motion": "stretches C–O antisymmetrically"}, {"frequency_cm-1": 1457, "symmetry": "Tu", "relative_intensity": 100, "raman_active": false, "kinetic_energy": "C 73%, O 27%", "motion": "stretches C–O antisymmetrically"}, {"frequency_cm-1": 1471, "symmetry": "Tu", "relative_intensity": 71, "raman_active": false, "kinetic_energy": "C 72%, O 28%", "motion": "stretches C–O antisymmetrically"}, {"frequency_cm-1": 1494, "symmetry": "Eu", "relative_intensity": null, "raman_active": false, "kinetic_energy": "C 72%, O 28%", "motion": "stretches C–O antisymmetrically"}, {"frequency_cm-1": 1566, "symmetry": "Tg", "relative_intensity": null, "raman_active": true, "kinetic_energy": "C 70%, O 30%", "motion": "stretches C–O antisymmetrically"}]}, "structure": {"origin_choice": 2, "cell": {"a": 14}, "sites": [["Na", "48f", 0.3981, 0.125, 0.125], ["Mg", "16c", 0, 0, 0], ["C", "32e", 0.2169, 0.2169, 0.2169], ["O", "96g", 0.014, 0.1046, 0.2711], ["Cl", "16d", 0.5, 0.5, 0.5]], "relaxed_in": "r²SCAN", "starting_structure": "a measured one from the Crystallography Open Database"}, "ground_state": {"method": "r²SCAN", "program": "dft", "energy_above_hull_meV_per_atom": 0, "magnetic_order": "none"}, "notes_on_the_results": {"notes": ["The Born charges, as means over directions and each element's atoms, are 1.09 for Na, 2.25 for Mg, 2.09 for C, −1.45 for O and −1.01 for Cl. A line's dipole needn't follow from the mean Born charges, since their principal values run from 0.28 to 2.99 for C and from −2.44 to −0.83 for O. A flat surface's strongest phonon polariton, at which the permittivity is −1, lies at 1514 cm⁻¹."]}, "run_times": {"this_property": ["r²SCAN DFPT Γ-point phonons, permittivity and Born charges with their ground state (52 atoms, 16 k-points, further k-points of its own for the field's response): 62 s on 16 vCPUs (AMD EPYC)."]}}